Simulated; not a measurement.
{"formula": "Y3AuS6", "space_group": "P-1", "property": "lattice thermal conductivity", "of": {"temperature_K": 600}, "method": {"name": "the phonons' Boltzmann equation with three-phonon, four-phonon and isotope scattering, and wave-like tunnelling between branches, on forces from r²SCAN", "program": "The DFT code, phono3py 4.13 and FourPhonon 1.3, with our own scripts for the force constants", "known_error": "In our test of r²SCAN near 300 K on 7 crystals with such strongly damped phonons, it was typically a factor of 1.4 from the measured value, and mostly too low."}, "notes": ["The crystal is taken as perfectly ordered, and any mixing of its elements on one kind of site, as in a solid solution, would usually lower the conductivity, and greatly if their masses differ widely.", "The conductivity is a mean over directions, for the perfect lattice as it is at 0 K, whether or not that survives to this temperature.", "The force constants were fitted to the forces in 142 randomly displaced supercells, with Born charges found by perturbation theory with r²SCAN.", "The strongest bonds set the cubic forces' share, which says little of a loosely held atom.", "The carriers' medians are weighted by the heat that each mode carries, and that of the free path needn't be the product of the other two. These medians follow whichever modes still carry the heat, so more scattering can raise them.", "Branches are counted from the lowest at each wavevector.", "The phonons' mesh has 945 wavevectors, and a listed mode's share of the heat is that of all its equivalent wavevectors together. The modes nearest Γ also stand for the longer waves that the mesh misses, so their shares, and those of the lowest frequencies, depend on the mesh.", "Tunnelling between branches is in the conductivity, and is left out of the shares of the heat and of the medians.", "An element's sites are numbered in the order in which the structure lists them.", "Wavevectors q are in the reciprocal axes of the conventional cell.", "The values leave out spin–orbit coupling."], "caution": "Some of these results are doubtful; see the notes after them.", "structure": {"cell": {"a": 4.182, "b": 6.691, "c": 8.486, "alpha": 88.7, "beta": 77.9, "gamma": 84.34}, "sites": [["Y", "1a", 0, 0, 0], ["Y", "2i", 0.3682, 0.5468, 0.2701], ["Au", "1b", 0, 0, 0.5], ["S", "2i", 0.1565, 0.6773, 0.5981], ["S", "2i", 0.172, 0.1694, 0.7052], ["S", "2i", 0.4436, 0.2635, 0.0324]], "relaxed_in": "r²SCAN", "starting_structure": "a calculated one from the Open Quantum Materials Database"}, "values": {"conductivity_W_per_m_K": 1.9, "conductivity_by_axis_W_per_m_K": {"a": 1.9, "b": 2.3, "c": 1.6}, "isotopically_pure_conductivity_W_per_m_K": 1.9, "conductivity_in_100_nm_grains_W_per_m_K": 1.4, "conductivity_by_axis_within_one_100_nm_grain_W_per_m_K": {"a": 1.4, "b": 1.7, "c": 1.2}, "frequency_below_which_heat_is_carried_in_100_nm_grains_cm-1": {"50%": 53, "90%": 134}, "percent_of_heat_by_the_lowest_three_branches_in_100_nm_grains": 66, "lattice_thermal_diffusivity_mm2_per_s": 1.1, "isochoric_heat_capacity_MJ_per_m3_K": 1.75, "heat_carriers": {"median_free_path_nm": 24, "median_speed_km_per_s": 2.3, "median_lifetime_ps": 8.6, "percent_of_heat_capacity_that_carries_half_the_heat": 0.58}, "frequency_below_which_heat_is_carried_cm-1": {"50%": 41, "90%": 118}, "percent_of_heat_by_frequency_cm-1": {"0 to 20": 14, "20 to 40": 35, "40 to 60": 18, "60 to 80": 13, "80 to 100": 6, "100 to 120": 4, "120 to 140": 3, "140 to 160": 2, "over 160": 5}, "percent_of_heat_by_branch": {"1": 18, "2": 31, "3": 27, "4": 4, "5": 3, "6": 3, "7 to 30": 14}, "modes_that_carry_the_most_heat": [{"branch": 3, "at": "q = (0, 1/9, 0)", "equivalent_wavevectors": 2, "frequency_cm-1": 32, "speed_km_per_s": 5.6, "lifetime_ps": 33, "percent_of_heat": 4.3}, {"branch": 3, "at": "q = (1/15, 0, 0)", "equivalent_wavevectors": 2, "frequency_cm-1": 24, "speed_km_per_s": 4.3, "lifetime_ps": 54, "percent_of_heat": 3.9}, {"branch": 2, "at": "q = (0, 0, 1/7)", "equivalent_wavevectors": 2, "frequency_cm-1": 15, "speed_km_per_s": 2.6, "lifetime_ps": 94, "percent_of_heat": 2.6}, {"branch": 2, "at": "q = (1/15, 0, 0)", "equivalent_wavevectors": 2, "frequency_cm-1": 14, "speed_km_per_s": 2.6, "lifetime_ps": 95, "percent_of_heat": 2.6}, {"branch": 2, "at": "q = (1/15, 1/9, 0)", "equivalent_wavevectors": 2, "frequency_cm-1": 20, "speed_km_per_s": 2.7, "lifetime_ps": 56, "percent_of_heat": 1.6}, {"branch": 3, "at": "q = (1/15, −1/9, 0)", "equivalent_wavevectors": 2, "frequency_cm-1": 38, "speed_km_per_s": 5.0, "lifetime_ps": 16, "percent_of_heat": 1.4}, {"branch": 2, "at": "q = (1/15, −1/9, 0)", "equivalent_wavevectors": 2, "frequency_cm-1": 22, "speed_km_per_s": 3.1, "lifetime_ps": 41, "percent_of_heat": 1.3}, {"branch": 3, "at": "q = (1/15, 0, 1/7)", "equivalent_wavevectors": 2, "frequency_cm-1": 33, "speed_km_per_s": 4.5, "lifetime_ps": 15, "percent_of_heat": 1.2}], "heat_capacity_weighted_anharmonic_linewidth_percent_of_frequency": 4.7, "cubic_forces_at_classical_thermal_displacements_percent_of_harmonic": 25, "four_phonon_percent_of_heat_carrying_phonons_scattering": 10, "tunnelling_percent_of_conductivity": 12}, "ground_state": {"method": "r²SCAN", "program": "dft", "energy_above_hull_meV_per_atom": 66, "magnetic_order": "none"}, "notes_on_the_results": {"notes": ["The conductivity would be 11% higher without four-phonon scattering, and unchanged in the relaxation-time approximation.", "Our own correction for the longest sound waves, which phono3py's mesh samples poorly, gives 13% of the conductivity.", "The grains' walls are taken to scatter every phonon. The conductivity in grains includes 0.24 W/(m K) of tunnelling, which was calculated again with the walls' scattering added to the modes' widths. The values by axis within one grain include tunnelling.", "Tunnelling isn't calculated again for the mean values without four-phonon scattering and with one isotope of each element, but is held at 0.24 W/(m K).", "By the fitted force constants, the lowest optical mode at Γ is 68 cm⁻¹, moving the atoms mostly along a, with 54% of its kinetic energy on Y (53% on Y1), 25% on Au and 21% on S (18% on S3); and the lowest mode of the waves that double the cell, at q = (1/2, 0, 0), is 32 cm⁻¹, with 74% of its kinetic energy on Y (72% on Y1) and 21% on S (15% on S3). Under 40 cm⁻¹ the fit can be off by tens of cm⁻¹, and can hide a weak instability. A mode can be low because its atoms are heavy, so these shares needn't show which atom is held most loosely.", "At 600 K its phonons are strongly damped. Heat then also shifts their frequencies, which is left out, and can change the value by a third or more.", "A separate calculation of its harmonic spectrum, by frozen waves, found no imaginary mode at its own wavevectors.", "The remaining notes are on the crystal's structure and ground state.", "At its size, the gap in r²SCAN is typically 20 to 40% too narrow, by our tests, and can be under half the real one."]}, "run_times": {"this_property": ["Drawing of randomly displaced supercells: 1 s on 4 vCPUs (AMD EPYC).", "r²SCAN single point, 98 runs: from 5 s (40 atoms, 8 k-points) to 38 s (50 atoms, 24 k-points) on 16 vCPUs, summing to 22 min.", "r²SCAN single point, 48 runs: from 24 s (30 atoms, 2×2×2 k-mesh) to 47 s (30 atoms, 12 k-points) on 4 vCPUs (Intel Xeon), summing to 30 min.", "r²SCAN DFPT permittivity and Born charges with their ground state (10 atoms, 108 k-points, further k-points of its own for the field's response): 44 s on 16 vCPUs (Intel Xeon).", "phono3py and FourPhonon, phonon Boltzmann transport with three-phonon scattering and randomly sampled four-phonon processes, after a fit of force constants to given forces (10 atoms, 945 three-phonon q-points): 8.3 min on 16 vCPUs (AMD EPYC).", "Together these used 10 vCPU-hours."]}}